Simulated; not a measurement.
{"formula": "Na2SO3", "space_group": "P-3", "property": "relaxed structure and ground state", "method": {"name": "B3LYP", "program": "dft", "in_general": "The crystal is relaxed with density functional theory in a plane-wave PAW code, using B3LYP, a hybrid functional that was fitted to molecules, with a fifth of exact exchange, with spin. DFT starts from a learned potential's guess (PET-MAD or PET-OMat) where that lies near the starting structure, and from the starting structure too where the guess goes far. A few collinear magnetic orders are tried wherever a moment survives, and the relaxation keeps the starting symmetry unless such an order lowers it. All this is at 0 K, for perfectly ordered crystals, without zero-point energy, spin–orbit coupling, a Hubbard U or long-range dispersion forces. Here r²SCAN relaxes each crystal first and searches its magnetic orders. B3LYP then relaxes it again on a coarser k-mesh, and its energy is corrected to the usual mesh by the change that r²SCAN shows between the two. In HSE06, where we tested it, that leaves an error of about 2 meV per atom in an insulator, and up to 20 in a metal. Where both functionals give a crystal no moments and a gap of over 0.15 eV, and r²SCAN shows that the coarser mesh displaces its structure, that is corrected in the same way."}, "values": {"volume_Å3_per_atom": 13.53, "density_g_per_cm3": 2.58, "formation_energy_eV_per_atom": -1.767, "band_gap_eV": 6.79, "least_direct_gap_eV": 7.05, "magnetic_order": "none"}, "structure": {"cell": {"a": 5.498, "c": 6.202}, "sites": [["Na", "1a", 0, 0, 0], ["Na", "1b", 0, 0, 0.5], ["Na", "2d", "1/3", "2/3", 0.1625], ["S", "2d", "1/3", "2/3", 0.6673], ["O", "6g", 0.1186, 0.3839, 0.7666]], "relaxed_in": "B3LYP", "starting_structure": "a calculated one from the Materials Project", "before_relaxation": {"space_group": "P-3", "cell": {"a": 5.523, "c": 6.199}, "sites": [["Na", "1a", 0, 0, 0], ["Na", "1b", 0, 0, 0.5], ["Na", "2d", "1/3", "2/3", 0.1659], ["S", "2d", "1/3", "2/3", 0.6649], ["O", "6g", 0.1208, 0.3823, 0.7652]]}}, "notes_on_the_results": {"notes": ["Relaxed Na₂SO₃: space group P-3, 12 atoms in the primitive cell, 13.53 Å³ per atom, 2.58 g/cm³", "Neighbours: Na1 has 6 O at 2.37 Å [NaO₆ octahedron, angles 86 to 94°]. Na2 has 6 O at 2.50 Å [NaO₆ octahedron, angles 81 to 99°]. Na3 has 6 O (3 at 2.40 and 3 at 2.83 Å) and 2 S at 3.07 and 3.13 Å [3 more O at 3.19 Å]. S has 3 O at 1.53 Å and 2 Na at 3.07 and 3.13 Å. O has 1 S at 1.53 Å and 4 Na (3 at 2.37 to 2.50 and 1 at 2.83 Å). The shortest Na–Na distance is 3.10 Å.", "Formation energy: −1.767 eV per atom, from bcc Na (space group Im-3m), orthorhombic S₈ (space group Fddd) and O₂ molecules.", "Magnetism: no moments.", "r²SCAN had relaxed the crystal to 12.97 Å³ per atom.", "Band gap (B3LYP): 6.79 eV, indirect, from A to a point near k = (0.33, 0.33, 0.13). The least direct gap is 7.05 eV, at a point near k = (0.29, 0.29, 0.17). On this structure r²SCAN's gap is 5.37 eV, and its least direct gap is 5.63 eV. Here k is in the reciprocal axes of the conventional cell."]}, "run_times": {"this_calculation": ["r²SCAN single point, 4 runs (12 atoms): from 3 s (18 k-points) to 15 s (294 k-points) on 4 vCPUs, summing to 36 s.", "r²SCAN relaxation (12 atoms, 72 k-points, 6 steps): 12 s on 4 vCPUs (Intel Xeon).", "B3LYP relaxation (12 atoms, 18 k-points, 6 steps): 13 s on 16 vCPUs (AMD EPYC).", "r²SCAN single point with band energies, 3 runs (12 atoms, 72 k-points): from 7 s (bands at 40 k-points) to 13 s (bands at 89 k-points) on 4 vCPUs (Intel Xeon), summing to 27 s.", "B3LYP single point with band energies (12 atoms, 36 k-points, bands at 4 k-points): 9 s on 16 vCPUs (AMD EPYC).", "Together these used 11 vCPU-minutes."]}}